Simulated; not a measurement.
{"formula": "Sr2CoMoO6", "space_group": "P2_1/c", "property": "band gap", "method": {"name": "HSE06, without phonons or spin–orbit coupling", "program": "dft", "known_error": "In our tests on 44 magnetic insulators of 3d metals, HSE06 missed the measured gap, mostly an edge of absorption, by 0.7 eV on average, and was usually too wide."}, "notes": ["Whether the gap is direct is judged in the zone of the magnetic cell, which is twice as large as the crystal's primitive cell and folds its bands.", "Excitations within a partly filled d shell can absorb light far below this gap.", "The remaining notes are on the crystal's structure and ground state.", "r²SCAN+U can choose the wrong magnetic order, or give one to a crystal that really has none."], "values": {"band_gap_eV": 2.6, "gap_type": "indirect, but nearly direct", "least_direct_gap_eV": 2.62, "sizes_of_the_largest_moments_within_atomic_spheres_μB": {"Co": 2.63}}, "structure": {"cell": {"a": 5.606, "b": 5.596, "c": 9.7, "beta": 125.42}, "sites": [["Sr", "4e", 0.247, 0.0193, 0.7499], ["Co", "2a", 0, 0, 0], ["Mo", "2d", 0.5, 0, 0.5], ["O", "4e", 0.2125, 0.2175, 0.4742], ["O", "4e", 0.2574, 0.7367, 0.4725], ["O", "4e", 0.3115, 0.007, 0.2604]], "relaxed_in": "r²SCAN+U (U = 2.3 eV on Co and 2.7 eV on Mo)", "starting_structure": "a calculated one from the Alexandria database"}, "ground_state": {"method": "r²SCAN+U", "program": "dft", "energy_above_hull_meV_per_atom": 0, "band_gap_eV": 1.95, "magnetic_order": "antiferromagnetic"}, "run_times": {"this_property": ["HSE06 single point with band energies (40 atoms, 18 k-points, bands at 8 k-points, spin-polarised): 1.9 min on 32 vCPUs (AMD EPYC)."]}}